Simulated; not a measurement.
{"formula": "Ce2BiN", "space_group": "P4/nmm", "property": "orbital make-up of the electronic states", "method": {"name": "r²SCAN+rVV10, with Löwdin's projections of the states", "program": "our DFT code", "known_error": "In our tests on 61 crystals, our DFT code and VASP agreed within 0.05 eV on a centre and 1 point on a share nine times in ten, but another choice of orbitals often changes a share by 10 to 60% of itself, and typically moves a centre by 0.1 eV, or by 0.3 for an early metal's d and 0.7 for a metal's p."}, "notes": ["Our DFT code projects the states on free atoms' orbitals, made orthogonal by Löwdin's method, and our own script averages over energy, so counts and shares are approximate.", "A shell's centre is the mean energy of the middle 80% of its filled states, over all its element's atoms, and its marks are the means around their 10% and 90% points. Its count includes its share of the bonds, so a formally empty shell has one too.", "What a shell has below the lowest energy that is counted, as in the 2s bands of N, O and F, is left out, so its count can be short.", "Energies are from the Fermi level, and states are counted down to −12 eV, or −17 for Bi 6s. A shell may have gaps between its marks, so its centre is a mean and needn't be a level. Weight in a distant band can pull a mark far out, and the centre too.", "Densities of states are of both spins, and are converged to about 5%, except beside narrow peaks and in dips. Those at the Fermi level are averaged over about 0.1 eV, so beside a steep edge they take in its tail.", "The rest of the states lies in shells that aren't named, such as most elements' outer s, or in no orbital, as between the atoms. Most metals' empty p shells aren't projected on, so their neighbours' counts and shares take in part of that weight.", "The d shell of Ce is wide enough to take in part of the neighbours' states, so its weight in the filled states and at the Fermi level can be too high.", "These states are calculated without spin–orbit coupling, which would split Bi 6p and Ce 4f.", "The remaining notes are on the crystal's structure and ground state.", "r²SCAN leaves the 4f electron of trivalent Ce at the Fermi level, which can make an insulator a metal. A partly filled 4f shell has several states in r²SCAN, and a calculation can end in one that is up to 0.1 eV per atom above the lowest.", "r²SCAN+rVV10 can give a metal moments that are too large, or that the real one lacks, and can choose the wrong order."], "caution": "Some of these results are doubtful; see the notes after them.", "values": {"filled_shells": {"Ce 5d": {"electrons_per_atom": 1.7, "centre_eV": -2.8, "lower_mark_eV": -5.7, "upper_mark_eV": -1.2}, "Ce 4f": {"electrons_per_atom": 1.2, "centre_eV": -0.43, "lower_mark_eV": -2.5, "upper_mark_eV": 0.0}, "Bi 6s": {"electrons_per_atom": 1.6, "centre_eV": -10.66, "lower_mark_eV": -10.8, "upper_mark_eV": -10.5}, "Bi 6p": {"electrons_per_atom": 3.7, "centre_eV": -2.09, "lower_mark_eV": -3.3, "upper_mark_eV": -1.3}, "N 2p": {"electrons_per_atom": 3.8, "centre_eV": -3.2, "lower_mark_eV": -4.1, "upper_mark_eV": -1.9}}, "states_at_the_fermi_level_per_eV_per_atom": 0.61, "mean_states_per_eV_per_atom_in_ranges_from_the_fermi_level": {"−1.5 to 0 eV": 0.54, "−0.3 to 0 eV": 1.47, "0 to 0.3 eV": 0.27, "0 to 1.5 eV": 2.11}, "shares_at_the_fermi_level_percent": {"Ce 4f": 89, "Ce 5d": 9, "Bi 6p": 1, "the rest": 1}, "states_at_the_fermi_level_per_eV_per_atom_of_its_element": {"Ce 5d": 0.1, "Ce 4f": 1.08, "Bi 6s": 0.001, "Bi 6p": 0.027, "N 2p": 0.011}}, "structure": {"origin_choice": 2, "cell": {"a": 4.709, "c": 9.324}, "sites": [["Ce", "2a", 0.75, 0.25, 0], ["Ce", "2c", 0.25, 0.25, 0.3276], ["Bi", "2c", 0.25, 0.25, 0.6997], ["N", "2c", 0.25, 0.25, 0.0876]], "relaxed_in": "r²SCAN+rVV10", "starting_structure": "a calculated one from the Materials Project"}, "ground_state": {"method": "r²SCAN+rVV10", "program": "our DFT code", "energy_above_hull_meV_per_atom": 0, "magnetic_order": "ferromagnetic", "kind_of_order_is_decided_in_this_method": false}, "notes_on_the_results": {"notes": ["Averaged over about 0.1 eV, the curve that gives the ranges' means has 1.005 at its own Fermi level, so the figures at the Fermi level depend much on how the states are smeared and sampled.", "Within 1.5 eV of the Fermi level the density of states, per eV and atom and averaged over about 0.1 eV, is highest (4.21) at the upper end of that range. Within 1.5 eV of the Fermi level it is lowest (0.077) at −0.55 eV.", "The remaining notes are on the crystal's structure and ground state.", "The magnetic order is undecided, since the lowest states are too close to rank with confidence.", "A distortion to a lower symmetry shifts atoms by up to 0.02 Å, which is averaged out in the structure that is given."]}, "run_times": {"this_property": ["Our DFT code, r²SCAN+rVV10 single point with density of states (16 atoms, 128 k-points, 686-point k-mesh for the density of states, spin-polarised): 5.0 min on 16 vCPUs (AMD EPYC)."]}}